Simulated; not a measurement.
{"formula": "V0.5Mo0.5P4", "space_group": "C2/c", "property": "random alloy", "of": {"alloy": "V1-xMoxP4", "x": 0.5}, "method": {"name": "r²SCAN on a special quasirandom cell of 80 atoms, at 0 K and without the entropy of mixing; the gap is HSE06's without spin–orbit coupling, from that cell's highest filled level to its lowest empty one", "program": "The DFT code, and icet 4.0 for the arrangement", "known_error": "In our tests on 44 magnetic insulators of 3d metals, HSE06 missed the measured gap, mostly an edge of absorption, by 0.7 eV on average, and was usually too wide."}, "notes": ["The gap is that of one small arrangement, whose outermost levels may lie on a few atoms, so it can differ in a larger cell.", "Without a U, r²SCAN's gap in a compound with moments on an open d shell can be several times too narrow, or missing.", "HSE06 can hold up the moments of an open d shell, and open a false gap in a compound that is really a metal, or make a real gap far too wide.", "r²SCAN can choose the wrong magnetic order for an end member, or give one to a crystal that really has none.", "The distances are means over each shared site's 6 nearest atoms.", "The formation energy is relative to bcc Mo, bcc V and black P (measured enthalpies usually start from red P or else from white P, which lies higher)."], "values": {"band_gap_eV": 0.98, "mixing_energy_meV_per_atom": 0.2, "interaction_parameter_eV_per_shared_site": 0.003, "formation_energy_eV_per_atom": -0.421, "net_spin_moment_μB_per_atom": 0.0, "mean_sizes_of_spin_moments_in_atomic_spheres_μB": {"Mo": 0.13, "V": 1.39}, "density_g_per_cm3": 4.01, "volume_Å3_per_atom": 16.33, "volume_above_vegards_law_percent": -0.6, "mean_nearest_neighbour_distances_Å": {"V–P": 2.43, "Mo–P": 2.44}}, "structure": {"cell": {"a": 5.314, "b": 11.099, "c": 5.943, "beta": 111.3}, "sites": [[{"V": 0.5, "Mo": 0.5}, "4e", 0, 0.0629, 0.25], ["P", "8f", 0.2219, 0.4082, 0.3201], ["P", "8f", 0.223, 0.2749, 0.8121]], "relaxed_in": "r²SCAN", "starting_structure": "one between the relaxed VP4 and MoP4, both begun in the structure of VP4, which is a measured one from the Crystallography Open Database"}, "ground_state": {"method": "r²SCAN", "program": "dft", "energy_above_hull_meV_per_atom": 0}, "notes_on_the_results": {"notes": ["The cell's spins were started in the antiferromagnetic order that was found for VP4. No other start was tried, so a lower state may exist, and a real alloy's spins may be disordered. The mixing energy is taken from each end member's own lowest state, which for MoP4 has no moments.", "The structure is the supercell's average, in VP4's symmetry, and the atoms lie up to 0.08 Å from its sites. A learned potential took the relaxation's first steps, and DFT finished it."]}, "run_times": {"this_property": ["The learned potential PET-OMat, first guess at the structure, which DFT may not use (10 atoms): 7 s on 4 vCPUs (Intel Xeon).", "r²SCAN single point, 4 runs (10 atoms): from 7 s (80 k-points, spin-polarised) to 95 s (600 k-points, spin-polarised) on 4 vCPUs (AMD EPYC), summing to 2.0 min.", "r²SCAN single point, 20 runs (spin-polarised): from 8 s (10 atoms, 336 k-points, light settings) to 16 s (20 atoms, 160 k-points, light settings) on 16 vCPUs (AMD EPYC), summing to 3.9 min.", "r²SCAN relaxation (10 atoms, 240 k-points, spin-polarised, 6 steps): 75 s on 4 vCPUs (AMD EPYC).", "r²SCAN relaxation, 3 runs (spin-polarised, 7 steps): from 16 s (20 atoms, 126 k-points) to 27 s (20 atoms, 140 k-points) on 16 vCPUs (AMD EPYC), summing to 64 s.", "r²SCAN single point, 3 runs (10 atoms): from 8 s (48 k-points, spin-polarised) to 26 s (288 k-points, light settings) on 4 vCPUs, summing to 46 s.", "r²SCAN single point, 3 runs: from 4 s (10 atoms, 600 k-points) to 6.4 min (80 atoms, 80 k-points, spin-polarised) on 16 vCPUs (AMD EPYC), summing to 6.5 min.", "r²SCAN relaxation, 4 runs: from 8 s (10 atoms, 108 k-points, 7 steps) to 9.7 min (80 atoms, 36 k-points, spin-polarised, 6 steps) on 16 vCPUs, summing to 10 min.", "r²SCAN single point with band energies, 3 runs (20 atoms, 120 k-points, spin-polarised): from 12 s (bands at 29 k-points) to 27 s (bands at 146 k-points) on 16 vCPUs (AMD EPYC), summing to 52 s.", "The learned potential PET-MAD, first guess at the structure, which DFT may not use (10 atoms): 10 s on 4 vCPUs (AMD EPYC).", "r²SCAN single point with band energies, 6 runs: from 12 s (10 atoms, 288 k-points, bands at 1,373 k-points) to 16 min (80 atoms, 80 k-points, bands at 106 k-points, spin-polarised) on 16 vCPUs, summing to 47 min.", "r²SCAN single point with band energies, 2 runs (10 atoms, 288 k-points): 8 s (bands at 17 k-points) and 9 s (bands at 30 k-points) on 4 vCPUs (AMD EPYC).", "The learned potential PET-OMat, relaxations of the shaken end members, with the choice of their supercell (80 atoms): 32 s on 4 vCPUs (AMD EPYC).", "icet and the learned potential PET-OMat, search for a special quasirandom structure, and its relaxation to start DFT from (80 atoms): 27 s on 4 vCPUs (AMD EPYC).", "HSE06 single point with band energies (80 atoms, 8 k-points, bands at 3 k-points, spin-polarised): 8.4 min on 32 vCPUs (Intel Xeon).", "HSE06 single point (80 atoms, 8 k-points, spin-polarised): 5.3 min on 32 vCPUs (Intel Xeon).", "Together these used 26 vCPU-hours.", "Its runs, timed or not, include those on its pure end members."]}}